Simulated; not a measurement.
{"series": "Responses to fields and strains: Wurtzites with 4 La on cation sites, in a cell of 48 formula units, as a film at -3% strain", "what_changes": "the host", "about": "These values are gathered from the members' own records, and the series may have further members that aren't given here. A pair of members is compared in the methods that have both. The methods disagree on it if two put it in opposite orders, each by more than any stated margin, and it's otherwise too close to tell if one is within that margin. Signs are counted likewise. A percentage is null where the mean size is within the margin. Agreement between methods doesn't show that they're right.", "quantities": [{"quantity": "the wurtzite phase's static permittivity along c", "methods_and_checks": [{"for": ["AlN", "Al0.75Sc0.25N", "Al0.67Sc0.33N"], "about": "DFT, for one domain at 0 K, from structures that the learned potential PET-MAD proposed. Each functional has its own relaxations. Against measurements, the static permittivity of stress-free cells in r²SCAN+rVV10 had errors of −35 to +15% (9 values) in AlN and its alloys."}, {"for": ["GaN"], "about": "DFT, for one domain at 0 K, from structures that the learned potential PET-MAD proposed. Each functional has its own relaxations. Against measurements, the static permittivity of stress-free cells in r²SCAN+rVV10 had errors of +0 to +1% (2 values) in GaN."}], "members": [{"member": "AlN", "r²SCAN+rVV10": 10.95, "r²SCAN": 10.97, "PBEsol": 11.71, "LDA": 11.49}, {"member": "GaN", "r²SCAN+rVV10": 12.11, "r²SCAN": 12.22, "PBEsol": 12.84, "LDA": 12.38}, {"member": "Al0.75Sc0.25N", "r²SCAN+rVV10": 13.52, "r²SCAN": 13.48, "PBEsol": 14.33, "LDA": 14.28}, {"member": "Al0.67Sc0.33N", "r²SCAN+rVV10": 13.88, "r²SCAN": 13.86, "PBEsol": 14.8, "LDA": 14.71}], "agreement": {"margin": 0.05, "all methods": {"on_each_member's_sign": {"agree": 4, "disagree": 0}, "on_each_pair's_order": {"agree": 6, "disagree": 0}}, "r²SCAN against r²SCAN+rVV10": {"on_each_member's_sign": {"agree": 4, "disagree": 0}, "on_each_pair's_order": {"agree": 6, "disagree": 0}, "mean_difference": 0.0175, "mean_absolute_difference_as_percent_of_the_mean_size": 0.4, "mean_absolute_difference_in_changes_between_members_as_percent_of_their_mean_size": 4.8}, "PBEsol against r²SCAN+rVV10": {"on_each_member's_sign": {"agree": 4, "disagree": 0}, "on_each_pair's_order": {"agree": 6, "disagree": 0}, "mean_difference": 0.805, "mean_absolute_difference_as_percent_of_the_mean_size": 6.4, "mean_absolute_difference_in_changes_between_members_as_percent_of_their_mean_size": 6.1}, "LDA against r²SCAN+rVV10": {"on_each_member's_sign": {"agree": 4, "disagree": 0}, "on_each_pair's_order": {"agree": 6, "disagree": 0}, "mean_difference": 0.6, "mean_absolute_difference_as_percent_of_the_mean_size": 4.8, "mean_absolute_difference_in_changes_between_members_as_percent_of_their_mean_size": 18.6}}}, {"quantity": "the wurtzite phase's e33, in C/m²", "methods_and_checks": [{"for": ["AlN", "Al0.75Sc0.25N", "Al0.67Sc0.33N"], "about": "DFT, for one domain at 0 K, from structures that the learned potential PET-MAD proposed. Each functional has its own relaxations. Against measurements, the constants e of stress-free cells in r²SCAN+rVV10 had errors of −13 to +24% (14 values) in AlN and its alloys."}, {"for": ["GaN"], "about": "DFT, for one domain at 0 K, from structures that the learned potential PET-MAD proposed. Each functional has its own relaxations. This quantity wasn't checked against measurements in GaN."}], "members": [{"member": "AlN", "r²SCAN+rVV10": 1.02, "r²SCAN": 0.97, "PBEsol": 1.1, "LDA": 1.17}, {"member": "GaN", "r²SCAN+rVV10": 0.53, "r²SCAN": 0.46, "PBEsol": 0.52, "LDA": 0.6}, {"member": "Al0.75Sc0.25N", "r²SCAN+rVV10": 1.71, "r²SCAN": 1.62, "PBEsol": 1.81, "LDA": 1.96}, {"member": "Al0.67Sc0.33N", "r²SCAN+rVV10": 1.72, "r²SCAN": 1.63, "PBEsol": 1.84, "LDA": 1.98}], "agreement": {"margin": 0.015, "all methods": {"on_each_member's_sign": {"agree": 4, "disagree": 0}, "on_each_pair's_order": {"agree": 5, "disagree": 0, "too_close_to_tell": 1}}, "r²SCAN against r²SCAN+rVV10": {"on_each_member's_sign": {"agree": 4, "disagree": 0}, "on_each_pair's_order": {"agree": 5, "disagree": 0, "too_close_to_tell": 1}, "mean_difference": -0.075, "mean_absolute_difference_as_percent_of_the_mean_size": 6.0, "mean_absolute_difference_in_changes_between_members_as_percent_of_their_mean_size": 3.3}, "PBEsol against r²SCAN+rVV10": {"on_each_member's_sign": {"agree": 4, "disagree": 0}, "on_each_pair's_order": {"agree": 5, "disagree": 0, "too_close_to_tell": 1}, "mean_difference": 0.0725, "mean_absolute_difference_as_percent_of_the_mean_size": 6.2, "mean_absolute_difference_in_changes_between_members_as_percent_of_their_mean_size": 9.6}, "LDA against r²SCAN+rVV10": {"on_each_member's_sign": {"agree": 4, "disagree": 0}, "on_each_pair's_order": {"agree": 5, "disagree": 0, "too_close_to_tell": 1}, "mean_difference": 0.182, "mean_absolute_difference_as_percent_of_the_mean_size": 14.7, "mean_absolute_difference_in_changes_between_members_as_percent_of_their_mean_size": 15.7}}}, {"quantity": "the wurtzite phase's d33 with its plane clamped, in pm/V", "methods_and_checks": [{"for": ["AlN", "Al0.75Sc0.25N", "Al0.67Sc0.33N"], "about": "DFT, for one domain at 0 K, from structures that the learned potential PET-MAD proposed. Each functional has its own relaxations. Against measurements, the constants d of stress-free cells in r²SCAN+rVV10 had errors of −22 to +28% (9 values) in AlN and its alloys."}, {"for": ["GaN"], "about": "DFT, for one domain at 0 K, from structures that the learned potential PET-MAD proposed. Each functional has its own relaxations. This quantity wasn't checked against measurements in GaN."}], "members": [{"member": "AlN", "r²SCAN+rVV10": 2.55, "r²SCAN": 2.44, "PBEsol": 2.96, "LDA": 3.0}, {"member": "GaN", "r²SCAN+rVV10": 1.38, "r²SCAN": 1.22, "PBEsol": 1.44, "LDA": 1.55}, {"member": "Al0.75Sc0.25N", "r²SCAN+rVV10": 6.23, "r²SCAN": 5.93, "PBEsol": 7.18, "LDA": 7.45}, {"member": "Al0.67Sc0.33N", "r²SCAN+rVV10": 6.65, "r²SCAN": 6.3, "PBEsol": 7.67, "LDA": 7.96}], "agreement": {"margin": 0.05, "all methods": {"on_each_member's_sign": {"agree": 4, "disagree": 0}, "on_each_pair's_order": {"agree": 6, "disagree": 0}}, "r²SCAN against r²SCAN+rVV10": {"on_each_member's_sign": {"agree": 4, "disagree": 0}, "on_each_pair's_order": {"agree": 6, "disagree": 0}, "mean_difference": -0.23, "mean_absolute_difference_as_percent_of_the_mean_size": 5.5, "mean_absolute_difference_in_changes_between_members_as_percent_of_their_mean_size": 4.4}, "PBEsol against r²SCAN+rVV10": {"on_each_member's_sign": {"agree": 4, "disagree": 0}, "on_each_pair's_order": {"agree": 6, "disagree": 0}, "mean_difference": 0.61, "mean_absolute_difference_as_percent_of_the_mean_size": 14.5, "mean_absolute_difference_in_changes_between_members_as_percent_of_their_mean_size": 17.5}, "LDA against r²SCAN+rVV10": {"on_each_member's_sign": {"agree": 4, "disagree": 0}, "on_each_pair's_order": {"agree": 6, "disagree": 0}, "mean_difference": 0.787, "mean_absolute_difference_as_percent_of_the_mean_size": 18.7, "mean_absolute_difference_in_changes_between_members_as_percent_of_their_mean_size": 21.5}}}, {"quantity": "the wurtzite phase's thickness coupling kt², in %", "methods_and_checks": [{"for": ["AlN", "Al0.75Sc0.25N", "Al0.67Sc0.33N"], "about": "DFT, for one domain at 0 K, from structures that the learned potential PET-MAD proposed. Each functional has its own relaxations. Against measurements, the coupling of stress-free cells in r²SCAN+rVV10 had errors of −4 to +94% (7 values) in AlN and its alloys."}, {"for": ["GaN"], "about": "DFT, for one domain at 0 K, from structures that the learned potential PET-MAD proposed. Each functional has its own relaxations. This quantity wasn't checked against measurements in GaN."}], "members": [{"member": "AlN", "r²SCAN+rVV10": 2.6, "r²SCAN": 2.4, "PBEsol": 3.0, "LDA": 3.3}, {"member": "GaN", "r²SCAN+rVV10": 0.7, "r²SCAN": 0.5, "PBEsol": 0.7, "LDA": 0.8}, {"member": "Al0.75Sc0.25N", "r²SCAN+rVV10": 8.2, "r²SCAN": 7.4, "PBEsol": 9.3, "LDA": 10.3}, {"member": "Al0.67Sc0.33N", "r²SCAN+rVV10": 8.5, "r²SCAN": 7.7, "PBEsol": 9.7, "LDA": 10.8}], "agreement": {"margin": 0.15, "all methods": {"on_each_member's_sign": {"agree": 4, "disagree": 0}, "on_each_pair's_order": {"agree": 6, "disagree": 0}}, "r²SCAN against r²SCAN+rVV10": {"on_each_member's_sign": {"agree": 4, "disagree": 0}, "on_each_pair's_order": {"agree": 6, "disagree": 0}, "mean_difference": -0.5, "mean_absolute_difference_as_percent_of_the_mean_size": 10.0, "mean_absolute_difference_in_changes_between_members_as_percent_of_their_mean_size": 8.3}, "PBEsol against r²SCAN+rVV10": {"on_each_member's_sign": {"agree": 4, "disagree": 0}, "on_each_pair's_order": {"agree": 6, "disagree": 0}, "mean_difference": 0.675, "mean_absolute_difference_as_percent_of_the_mean_size": 13.5, "mean_absolute_difference_in_changes_between_members_as_percent_of_their_mean_size": 14.8}, "LDA against r²SCAN+rVV10": {"on_each_member's_sign": {"agree": 4, "disagree": 0}, "on_each_pair's_order": {"agree": 6, "disagree": 0}, "mean_difference": 1.3, "mean_absolute_difference_as_percent_of_the_mean_size": 26.0, "mean_absolute_difference_in_changes_between_members_as_percent_of_their_mean_size": 27.6}}}, {"quantity": "the wurtzite phase's C33, in GPa", "methods_and_checks": [{"for": ["AlN", "Al0.75Sc0.25N", "Al0.67Sc0.33N"], "about": "DFT, for one domain at 0 K, from structures that the learned potential PET-MAD proposed. Each functional has its own relaxations. Against measurements, the stiffness of stress-free cells in r²SCAN+rVV10 had errors of −16 to +14% (19 values) in AlN and its alloys."}, {"for": ["GaN"], "about": "DFT, for one domain at 0 K, from structures that the learned potential PET-MAD proposed. Each functional has its own relaxations. Against measurements, the stiffness of stress-free cells in r²SCAN+rVV10 had errors of −2 to +5% (5 values) in GaN."}], "members": [{"member": "AlN", "r²SCAN+rVV10": 399.0, "r²SCAN": 396.0, "PBEsol": 371.0, "LDA": 389.0}, {"member": "GaN", "r²SCAN+rVV10": 381.0, "r²SCAN": 375.0, "PBEsol": 359.0, "LDA": 384.0}, {"member": "Al0.75Sc0.25N", "r²SCAN+rVV10": 274.0, "r²SCAN": 273.0, "PBEsol": 252.0, "LDA": 263.0}, {"member": "Al0.67Sc0.33N", "r²SCAN+rVV10": 259.0, "r²SCAN": 259.0, "PBEsol": 240.0, "LDA": 249.0}], "agreement": {"margin": 1.5, "all methods": {"on_each_member's_sign": {"agree": 4, "disagree": 0}, "on_each_pair's_order": {"agree": 6, "disagree": 0}}, "r²SCAN against r²SCAN+rVV10": {"on_each_member's_sign": {"agree": 4, "disagree": 0}, "on_each_pair's_order": {"agree": 6, "disagree": 0}, "mean_difference": -2.5, "mean_absolute_difference_as_percent_of_the_mean_size": 0.8, "mean_absolute_difference_in_changes_between_members_as_percent_of_their_mean_size": 3.8}, "PBEsol against r²SCAN+rVV10": {"on_each_member's_sign": {"agree": 4, "disagree": 0}, "on_each_pair's_order": {"agree": 6, "disagree": 0}, "mean_difference": -22.8, "mean_absolute_difference_as_percent_of_the_mean_size": 6.9, "mean_absolute_difference_in_changes_between_members_as_percent_of_their_mean_size": 5.1}, "LDA against r²SCAN+rVV10": {"on_each_member's_sign": {"agree": 4, "disagree": 0}, "on_each_pair's_order": {"agree": 6, "disagree": 0}, "mean_difference": -7.0, "mean_absolute_difference_as_percent_of_the_mean_size": 2.6, "mean_absolute_difference_in_changes_between_members_as_percent_of_their_mean_size": 8.0}}}]}